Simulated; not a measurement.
{"material": "amorphous SiO₂/largely crystalline HfO₂ with an oxide layer of 75% Th and 25% Al", "family": "dipole layers between amorphous silica and largely crystalline hafnia", "design": {"dopant": "Th", "codopant": "Al", "share": 25}, "added_cations_1e14_per_cm2": {"Al": 1.81, "Th": 5.44}, "method": "Learned potentials made this structure. NEP89 quenched the two films, and PET-MAD relaxed them, and then, with every mass set to 25 u, melted the middle of the stack at 5000 K, held it at 3200 K for 4.5 ps, cooled it to 1400 K in 9 ps and then to 100 K, and relaxed it. r²SCAN at 500 eV (PAW, Γ point, dipole correction) then relaxed it for up to 12 steps, towards 0.12 eV/Å. Atoms tagged 0 stayed where the potentials put them, and those tagged 2 moved as one body. The undoped stacks' and crystalline oxides' values were calculated beforehand in the DFT code, with the same PAW files. A threshold shift is the vacuum step of a blank, which is the same stack with a layer of HfO₂, less this stack's.", "check_against_measurements": "This method missed its check: for six elements, differences between mean shifts were 0.32 V off, where 0.25 was allowed and predicting no change gives 0.44. That supports a large change's direction, and not its size. The other quantities are unchecked. Measured with Al alone, in other stacks: +40 mV for each 10¹⁴/cm² (Suarez-Segovia et al., IEEE Electron Device Letters), and +0.12 V for 0.56 nm of its oxide (Zheng et al., IEEE Transactions on Electron Devices, 2022). No measured shift was compared for Th.", "limits": "There is no silicon channel, gate metal or fixed charge, and the layer was put at the interface by hand. The potentials have no explicit long-range electrostatics. PET-MAD's energies favour large dipoles more than r²SCAN's do, so it probably exaggerates differences between layers. The slab's free faces can set its gap. The melt's height is fixed by an assumed volume for each oxide, which the added thickness mostly repeats.", "note": "This is one small glass. Its step scatters from glass to glass by 0.6 to 1.2 V, depending on the layer, so only the mean of many is a prediction. A state's shares are as the DFT code divides it among the atoms, and another division would give other shares.", "zero_of_the_shifts": "The blank only adds HfO₂ to HfO₂, which should shift nothing, yet its vacuum step lies 0.26 ± 0.05 V from that of the stack with no layer, for an unknown cause. So the zero of these shifts is unsure by about that much, and those from the blank were mostly more negative than the measured ones. This layer's mean shift is negative from the blank and positive from the stack with no layer, so the calculation doesn't show which way it moves a threshold.", "threshold_shift_of_all_cells_V": {"mean": -0.252, "standard_error": 0.064, "cells": 127, "mean_from_the_stack_with_no_layer": 0.019}, "r2SCAN": {"vacuum_step_hafnia_less_silica_eV": -1.246, "slab_gap_eV": 4.04, "highest_filled_state_shares": {"O": 0.94, "Si": 0.01, "Hf": 0.01, "Th": 0.03, "Al": 0.0}, "lowest_empty_state_shares": {"O": 0.43, "Si": 0.0, "Hf": 0.48, "Th": 0.09, "Al": 0.0}, "threshold_shift_V": -0.137, "largest_force_left_eV_per_angstrom": 0.103, "dopants": {"Al": {"effective_coordination_number": 4.47, "oxygen_bond_angstrom": 1.812, "share_of_its_oxygens_on_Si": 0.44, "share_of_its_oxygens_on_Hf": 0.44}, "Th": {"effective_coordination_number": 5.73, "oxygen_bond_angstrom": 2.339, "share_of_its_oxygens_on_Si": 0.32, "share_of_its_oxygens_on_Hf": 0.65}}, "Si_O_Si_bridges": 40, "oxygens_on_one_Si": 16, "O_O_bonds": 0}, "structure_from_the_learned_potentials": {"cell_angstrom": [10.5, 10.5, 30.0], "elements": "O O O O O O O O Si O Si O O O Si O Si O O Si O Si O O Si Si Si O O O Si O O O Si O Si O O O Si O O O O O O O O Si Si Si Si O Si O O O O Si O O Si O Si O Si O O O Si Si Hf O O Hf Hf O O O O Hf O O O O O Hf O Hf O O O O Hf O O Hf O Hf O Hf O O O O O O Hf O O O O Hf Hf Hf O Hf O O Hf O O O Hf O Hf O O O Hf Hf O O Hf O Hf O O O Hf O Hf O O Th O Th O O Th O O Th Al O O O O O O Al O O Th O Th", "tags": "00101010110110110010100000011110010101010110100010100010111100111010101121212222121221211112112121121212221122221211212211212212212211211112121111111111111111111111111", "positions_angstrom": [[5.346, 7.885, 5.759], [6.791, 5.822, 6.16], [5.774, 0.683, 10.241], [0.037, 2.566, 6.975], [0.103, 9.131, 14.968], [3.437, 4.273, 8.394], [1.393, 5.456, 11.594], [1.665, 0.792, 6.006], [1.844, 7.012, 11.245], [8.016, 4.287, 12.44], [1.586, 2.216, 6.769], [7.195, 4.92, 10.076], [8.98, 9.51, 12.985], [2.336, 8.826, 7.505], [7.091, 10.42, 9.69], [0.237, 3.803, 17.938], [7.77, 0.373, 6.607], [4.191, 5.452, 6.135], [5.819, 5.721, 12.16], [1.474, 7.513, 7.982], [5.996, 3.043, 11.597], [8.383, 5.905, 6.429], [7.542, 0.557, 8.203], [5.347, 9.317, 7.955], [9.937, 8.491, 6.219], [5.214, 8.133, 9.07], [2.143, 9.734, 6.144], [10.432, 3.284, 11.996], [4.605, 9.033, 13.779], [4.253, 8.155, 10.304], [8.121, 0.312, 12.521], [5.153, 6.782, 8.154], [8.458, 3.424, 8.294], [4.303, 1.178, 12.419], [2.932, 2.97, 9.209], [0.993, 8.055, 12.091], [5.375, 6.476, 6.557], [9.094, 7.079, 14.131], [8.534, 5.994, 8.054], [3.239, 6.991, 12.249], [9.028, 3.075, 6.796], [7.052, 3.826, 16.333], [9.886, 4.903, 10.004], [8.937, 9.77, 6.308], [1.595, 3.395, 10.018], [9.098, 7.178, 5.682], [3.725, 9.862, 5.703], [1.899, 6.135, 7.202], [8.184, 0.251, 10.865], [8.52, 4.809, 9.164], [9.115, 8.727, 14.402], [2.922, 4.879, 6.963], [5.168, 9.394, 6.326], [10.449, 7.977, 7.673], [5.865, 2.855, 15.81], [0.84, 8.941, 5.44], [6.672, 8.755, 9.857], [8.673, 1.764, 13.106], [6.619, 10.458, 13.047], [9.17, 3.324, 12.996], [6.382, 10.398, 5.894], [2.355, 1.893, 8.155], [0.576, 4.25, 10.886], [4.004, 2.432, 10.179], [6.694, 4.5, 11.571], [8.192, 1.866, 6.099], [5.073, 1.801, 11.164], [2.261, 3.598, 6.171], [1.736, 7.218, 9.598], [8.988, 4.465, 5.944], [3.089, 1.314, 13.536], [9.8, 5.786, 14.848], [3.947, 2.376, 24.135], [2.487, 4.272, 16.356], [2.658, 4.13, 24.505], [5.778, 5.862, 20.093], [1.281, 4.128, 23.035], [0.159, 9.379, 22.739], [7.939, 5.872, 22.545], [7.934, 9.374, 22.544], [4.813, 2.557, 17.069], [3.944, 9.376, 24.136], [9.618, 4.256, 14.279], [5.412, 5.878, 22.737], [5.098, 7.627, 24.556], [9.118, 2.963, 20.013], [2.685, 9.377, 22.553], [3.508, 8.998, 20.26], [4.133, 0.477, 20.277], [0.914, 5.449, 17.224], [4.089, 6.951, 20.402], [7.903, 7.625, 24.497], [9.654, 10.128, 19.794], [5.374, 5.333, 18.152], [1.281, 7.63, 23.037], [6.548, 4.106, 20.863], [2.653, 0.627, 24.507], [0.309, 8.477, 19.461], [1.689, 7.702, 20.893], [3.949, 5.876, 24.133], [9.362, 0.496, 17.13], [6.532, 4.128, 23.03], [2.912, 9.008, 16.13], [10.344, 7.629, 24.56], [5.1, 4.127, 24.558], [2.655, 7.63, 24.508], [2.627, 2.336, 18.595], [4.352, 8.734, 18.419], [9.192, 9.376, 24.128], [2.689, 5.88, 22.552], [0.162, 2.379, 22.739], [5.408, 9.379, 22.74], [2.018, 9.631, 19.169], [9.194, 2.378, 24.129], [4.667, 7.924, 16.55], [7.408, 0.042, 17.027], [5.095, 0.628, 24.56], [3.095, 2.106, 20.554], [7.902, 0.63, 24.493], [10.342, 0.628, 24.557], [7.315, 5.589, 17.095], [6.922, 0.491, 20.941], [7.905, 4.13, 24.506], [5.505, 9.762, 16.198], [6.525, 0.629, 23.028], [7.936, 2.386, 22.545], [7.874, 9.185, 20.339], [0.164, 5.88, 22.744], [10.346, 4.126, 24.559], [1.373, 1.198, 20.769], [1.279, 0.628, 23.035], [9.194, 5.876, 24.131], [9.308, 5.757, 16.426], [0.13, 8.364, 17.534], [6.528, 7.628, 23.027], [3.817, 4.164, 20.082], [2.355, 5.809, 20.293], [7.701, 5.783, 19.072], [7.096, 1.596, 18.375], [2.687, 2.375, 22.553], [3.74, 4.044, 17.94], [5.409, 2.379, 22.74], [7.304, 2.274, 20.173], [1.148, 4.303, 20.947], [3.935, 0.954, 14.909], [3.14, 4.799, 14.2], [2.059, 0.119, 13.304], [3.471, 0.356, 17.307], [8.077, 9.277, 15.479], [6.387, 6.985, 16.178], [0.174, 1.676, 18.757], [6.576, 7.59, 20.89], [2.503, 2.809, 13.523], [5.423, 7.905, 12.182], [5.504, 0.061, 14.504], [1.327, 0.592, 16.932], [3.746, 6.706, 15.152], [6.515, 1.409, 15.395], [0.442, 6.244, 19.164], [2.667, 5.815, 18.278], [7.284, 9.22, 18.472], [0.108, 9.837, 16.592], [9.268, 7.644, 20.568], [5.001, 3.719, 14.737], [9.386, 5.313, 20.497], [0.914, 6.016, 15.06], [2.182, 8.531, 13.985]]}, "structure_after_r2SCAN": {"cell_angstrom": [10.5, 10.5, 30.0], "elements": "O O O O O O O O Si O Si O O O Si O Si O O Si O Si O O Si Si Si O O O Si O O O Si O Si O O O Si O O O O O O O O Si Si Si Si O Si O O O O Si O O Si O Si O Si O O O Si Si Hf O O Hf Hf O O O O Hf O O O O O Hf O Hf O O O O Hf O O Hf O Hf O Hf O O O O O O Hf O O O O Hf Hf Hf O Hf O O Hf O O O Hf O Hf O O O Hf Hf O O Hf O Hf O O O Hf O Hf O O Th O Th O O Th O O Th Al O O O O O O Al O O Th O Th", "tags": "00101010110110110010100000011110010101010110100010100010111100111010101121212222121221211112112121121212221122221211212211212212212211211112121111111111111111111111111", "positions_angstrom": [[5.346, 7.885, 5.759], [6.791, 5.822, 6.16], [5.69, 0.557, 10.096], [0.037, 2.566, 6.975], [0.162, 9.015, 14.823], [3.437, 4.273, 8.394], [1.385, 5.365, 11.59], [1.665, 0.792, 6.006], [1.849, 6.917, 11.215], [7.977, 4.201, 12.497], [1.586, 2.216, 6.769], [7.217, 4.898, 10.118], [9.052, 9.426, 12.815], [2.336, 8.826, 7.505], [7.073, 10.355, 9.64], [0.303, 3.691, 17.759], [7.77, 0.373, 6.607], [4.191, 5.452, 6.135], [5.653, 5.421, 12.152], [1.474, 7.513, 7.982], [6.158, 2.8, 11.475], [8.383, 5.905, 6.429], [7.542, 0.557, 8.203], [5.347, 9.317, 7.955], [9.937, 8.491, 6.219], [5.214, 8.133, 9.07], [2.143, 9.734, 6.144], [10.351, 3.169, 11.862], [4.674, 8.877, 13.705], [4.278, 8.134, 10.318], [8.14, 0.222, 12.437], [5.153, 6.782, 8.154], [8.458, 3.424, 8.294], [4.318, 1.027, 12.298], [2.932, 2.97, 9.209], [1.008, 7.95, 12.07], [5.375, 6.476, 6.557], [9.182, 6.97, 13.932], [8.534, 5.994, 8.054], [3.261, 6.857, 12.175], [9.028, 3.075, 6.796], [7.186, 3.688, 16.111], [9.899, 4.922, 9.975], [8.937, 9.77, 6.308], [1.583, 3.366, 9.987], [9.098, 7.178, 5.682], [3.725, 9.862, 5.703], [1.899, 6.135, 7.202], [8.157, 0.248, 10.788], [8.52, 4.809, 9.164], [9.195, 8.618, 14.213], [2.922, 4.879, 6.963], [5.168, 9.394, 6.326], [10.449, 7.977, 7.673], [5.988, 2.706, 15.623], [0.84, 8.941, 5.44], [6.706, 8.68, 9.805], [8.679, 1.656, 13.073], [6.653, 10.3, 12.935], [9.166, 3.215, 12.952], [6.382, 10.398, 5.894], [2.355, 1.893, 8.155], [0.546, 4.194, 10.849], [4.03, 2.496, 10.193], [6.684, 4.325, 11.562], [8.192, 1.866, 6.099], [5.081, 1.679, 11.064], [2.261, 3.598, 6.171], [1.746, 7.171, 9.58], [8.988, 4.465, 5.944], [3.131, 1.166, 13.441], [9.912, 5.707, 14.678], [4.131, 2.143, 23.929], [2.588, 4.155, 16.135], [2.842, 3.896, 24.299], [5.899, 5.654, 19.877], [1.466, 3.895, 22.829], [0.344, 9.145, 22.532], [8.123, 5.638, 22.338], [8.118, 9.14, 22.338], [4.959, 2.434, 16.902], [4.128, 9.143, 23.93], [9.737, 4.155, 14.174], [5.597, 5.644, 22.531], [5.282, 7.393, 24.35], [9.237, 2.75, 19.827], [2.87, 9.143, 22.346], [3.665, 8.799, 20.096], [4.247, 0.334, 19.998], [1.027, 5.306, 17.024], [4.236, 6.762, 20.23], [8.088, 7.392, 24.29], [9.815, 9.919, 19.597], [5.469, 5.268, 17.895], [1.465, 7.396, 22.831], [6.709, 3.896, 20.658], [2.837, 0.393, 24.301], [0.471, 8.271, 19.278], [1.84, 7.484, 20.72], [4.134, 5.643, 23.927], [9.475, 0.302, 16.969], [6.717, 3.894, 22.824], [3.048, 8.807, 16.05], [10.528, 7.396, 24.354], [5.284, 3.894, 24.352], [2.84, 7.396, 24.302], [2.731, 2.221, 18.383], [4.53, 8.546, 18.279], [9.376, 9.143, 23.922], [2.874, 5.647, 22.346], [0.346, 2.145, 22.533], [5.592, 9.145, 22.534], [2.179, 9.389, 19.003], [9.378, 2.144, 23.922], [4.797, 7.71, 16.417], [7.522, -0.14, 16.851], [5.28, 0.394, 24.354], [3.216, 1.96, 20.329], [8.086, 0.396, 24.287], [10.527, 0.394, 24.351], [7.427, 5.456, 16.87], [7.066, 0.253, 20.742], [8.089, 3.896, 24.3], [5.6, 9.6, 16.084], [6.71, 0.395, 22.822], [8.12, 2.152, 22.339], [8.039, 8.964, 20.13], [0.349, 5.646, 22.538], [10.531, 3.892, 24.353], [1.527, 1.007, 20.541], [1.463, 0.395, 22.829], [9.378, 5.642, 23.925], [9.42, 5.679, 16.252], [0.276, 8.155, 17.349], [6.712, 7.395, 22.821], [4.022, 4.028, 19.854], [2.518, 5.614, 20.1], [7.822, 5.574, 18.854], [7.216, 1.413, 18.206], [2.872, 2.141, 22.347], [3.85, 3.908, 17.704], [5.594, 2.145, 22.533], [7.424, 2.055, 20.004], [1.36, 4.047, 20.731], [4.011, 0.797, 14.795], [3.284, 4.659, 13.967], [2.099, -0.028, 13.238], [3.611, 0.169, 17.192], [8.122, 9.142, 15.265], [6.534, 6.855, 15.92], [0.269, 1.536, 18.567], [6.732, 7.367, 20.686], [2.549, 2.661, 13.406], [5.472, 7.688, 12.162], [5.577, -0.093, 14.396], [1.452, 0.384, 16.819], [3.878, 6.53, 14.991], [6.609, 1.243, 15.241], [0.599, 6.062, 18.995], [2.795, 5.672, 18.078], [7.441, 9.008, 18.269], [0.22, 9.657, 16.46], [9.416, 7.425, 20.362], [5.113, 3.526, 14.533], [9.519, 5.101, 20.25], [1.022, 5.962, 14.871], [2.254, 8.389, 13.936]]}, "run_times": ["melt and quench of 2 cells with the learned potential PET-MAD, 64 runs (167 atoms): 3,600 to 5,682 s each on 4 vCPUs (AMD EPYC).", "r²SCAN relaxation, 127 runs (167 atoms): 162 to 1,112 s each on 16 vCPUs (AMD EPYC, Intel Xeon).", "HSE06 single point, 4 runs (167 atoms): 688 to 862 s each on 16 vCPUs (AMD EPYC, Intel Xeon)."]}